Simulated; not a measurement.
{"formula": "Li4PbTiO6", "space_group": "C2", "property": "spin–orbit splittings at the band edges", "method": {"name": "r²SCAN with spin–orbit coupling", "program": "dft", "known_error": "In our tests on 11 semiconductors with no atom heavier than tellurium, r²SCAN's split-off energies were typically 5% under the measured ones (in Carrier and Wei, arXiv:cond-mat/0403409), while its gaps are usually too narrow, and its spin splittings have had only one test against measurement (Sakano et al., arXiv:1205.3005)."}, "notes": ["The bands, and so the gap, were made self-consistent with spin–orbit coupling, with no atom moved.", "Coordinates of k are in the reciprocal axes of the conventional cell.", "The remaining notes are on the crystal's structure and ground state.", "The gap in r²SCAN is typically 20 to 30% too narrow, by our tests."], "values": {"r²SCAN_gap_without_the_coupling_eV": 2.75, "r²SCAN_gap_with_the_coupling_eV": 2.75, "valence_top_at": "near k = (0.43, 0, −0.6)", "conduction_bottom_at": "Γ", "valence_spin_splitting_meV": 21, "conduction_spin_splitting_meV": 0, "conduction_spin_splitting_coefficient_α_eV_Å": "under 0.05"}, "structure": {"cell": {"a": 5.275, "b": 9.208, "c": 5.183, "beta": 109.12}, "sites": [["Li", "2a", 0, 0, 0], ["Li", "2a", 0, 0.3161, 0], ["Li", "2a", 0, 0.6882, 0], ["Li", "2b", 0, 0.1669, 0.5], ["Pb", "2b", 0, 0.5, 0.5], ["Ti", "2b", 0, 0.8343, 0.5], ["O", "4c", 0.2325, 0.8326, 0.2688], ["O", "4c", 0.2258, 0.6767, 0.7393], ["O", "4c", 0.2299, 0.9802, 0.7363]], "relaxed_in": "r²SCAN", "starting_structure": "a calculated one from the Open Quantum Materials Database"}, "ground_state": {"method": "r²SCAN", "program": "dft", "energy_above_hull_meV_per_atom": 49, "magnetic_order": "none"}, "notes_on_the_results": {"notes": ["Without the coupling, neither edge is a threefold level that lies clear of the other bands, so no split-off energy is given.", "Spins at the valence edge: the band's two branches lie 21 meV apart, with their spins roughly along [3 0 1]. The edge is a valley away from the k-points at which time reversal makes them meet, so it has no linear coefficient.", "Spins at the conduction edge: the band's two branches lie within 1 meV of each other. Near Γ they have no splitting that is linear in k, or one with a coefficient under 0.05 eV Å. The fit gives about 0.007, which is too small to be resolved here."]}, "run_times": {"this_property": ["r²SCAN+SOC single point with band energies (12 atoms, 80 k-points, with a search for the band edges over many further k-points): 30 s on 16 vCPUs (Intel Xeon)."]}}